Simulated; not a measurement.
{"formula": "TlMnCr2O8", "space_group": "C2/m", "property": "magnetocrystalline anisotropy and orbital moments", "method": {"name": "r²SCAN with spin–orbit coupling, in the projected form, by second variation", "program": "dft", "known_error": "Our tests hardly cover such a crystal, and so don't give its error. r²SCAN has no unique form for spins that can tilt. On 60 random magnets with small cells, in the DFT code but with older PAW data and coarser k-meshes, the spin–orbit part in its multicollinear form, which we trust less, differed from the projected form's by a median of 21%, and had the other sign for 6. In the projected form, second variation came within 10% of self-consistent runs for 56 of the 58 of those that had both."}, "notes": ["These values belong to the calculated collinear order, which may well not be the real one, and another order would have others.", "In the calculated order, spins are opposed in half of the Mn–Mn pairs at 5.22 Å and in all at 5.43 Å. The real crystal's pattern can be another.", "With so heavy an element, second variation can be a third off a self-consistent result.", "None of the insulators with first-row d³ or high-spin d⁵ ions that we set against measurement had a measured anisotropy over 0.3 meV per magnetic atom. Where the calculated one was larger, PBE and r²SCAN have differed by as much as a factor of two or three.", "The anisotropy is for 0 K, and includes the dipolar energy. We haven't tested the orbital moments against measurements.", "The remaining notes are on the crystal's structure and ground state.", "In our tests on oxides, the gap in r²SCAN with a U missed measured ones by 0.5 eV on average, and was about as often too wide as too narrow.", "r²SCAN+U can choose the wrong magnetic order, or give one to a crystal that really has none."], "caution": "Some of these results are doubtful; see the notes after them.", "structure": {"cell": {"a": 8.92, "b": 5.428, "c": 7.77, "beta": 93.17}, "sites": [["Tl", "2a", 0, 0, 0], ["Mn", "2c", 0, 0, 0.5], ["Cr", "4i", 0.3771, 0, 0.6987], ["O", "4i", 0.2381, 0, 0.558], ["O", "4i", 0.3212, 0, 0.891], ["O", "8j", 0.0178, 0.2453, 0.3251]], "relaxed_in": "r²SCAN+U (U = 1.7 eV on Mn and 1 eV on Cr)", "starting_structure": "a calculated one from the Alexandria database"}, "values": {"anisotropy_constant_MJ_per_m3": 0.66, "anisotropy_energy_meV_per_magnetic_atom": 0.78, "easy_axis": "[1 −0.03 0.33]", "direction_is_clear_of_the_known_error": null, "orbital_moments_μB": {"spins along [1 −0.03 0.33]": {"Mn": -0.025}, "spins along [−0.20 0.53 1]": {"Mn": -0.005}}}, "ground_state": {"method": "r²SCAN+U", "program": "dft", "energy_above_hull_meV_per_atom": 23, "magnetic_order": "antiferromagnetic"}, "notes_on_the_results": {"notes": ["These values may be far off, even in sign, since it is an insulator whose Mn has 4 of one spin's d orbitals, and none of the other's, over 80% full.", "Spin–orbit coupling is added to the collinear state by second variation. In r²SCAN the spin moments within atomic spheres are Mn ±3.20, Cr ±0.04 μB. This calculation leaves out the U, so its moments and gap differ from the ground state's. Without spin–orbit coupling, and on a rough k-mesh, the gap is about 1.0 eV.", "The easiest direction comes out as [1 −0.03 0.33]. Spins along [−0.20 0.53 1] cost 0.78 meV per magnetic atom more, and along [0.06 1 −0.24], the hardest, 0.80. The barrier between the first two is K = 0.66 MJ/m³. The order has less symmetry than the crystal, and this is for the domain whose spins are reversed by the shortest step along [110] and kept by that along [1 −1 0].", "In meV per magnetic atom, the energy along [−0.20 0.53 1] less that along [1 −0.03 0.33] is made of +0.78 from spin–orbit coupling in second variation and +0.00 from the dipolar fields between the atoms (without a sample's shape). Half the change in each element's spin–orbit energy is Tl +0.01, Mn +0.74, Cr +0.05, O −0.02. That splits what two elements cause together equally between them, and would add up to the first part if second order were exact.", "Orbital moments are means over a site's atoms, projected on orthogonalised (Löwdin) atomic orbitals, in second variation, and positive where parallel to the atom's spin.", "The dipolar part is summed over the spin density of the run without spin–orbit coupling. It leaves out each atom's field on itself, taking an atom to be all the points that lie nearest to it. With touching spheres as the atoms, it would be +0.02 meV per magnetic atom, in place of +0.00.", "In its projected form, r²SCAN sees the spin density only along the direction that is being tested, so a tilt of the spins away from that direction has no exchange field.", "The finest k-mesh has 320 points, with a smearing of 0.05 eV. The directions are compared by their free energies at that smearing. The PAW data and the cutoff, of 594 eV, are the defaults of the DFT code."]}, "run_times": {"this_property": ["r²SCAN single point, 2 runs (24 atoms, spin-polarised): 20 s (32 k-points) and 22 s (40 k-points) on 8 vCPUs (Intel Xeon).", "NumPy and SciPy, dipolar sum over the spin density: 15 s on 8 vCPUs (Intel Xeon).", "r²SCAN single point with force-theorem magnetic anisotropy, continued from the converged state, 2 runs (24 atoms, 40 k-points, spin-polarised): 1.7 min and 7.4 min (320-point k-mesh for the non-self-consistent bands) on 8 vCPUs (Intel Xeon).", "Together these used 80 vCPU-minutes."]}}